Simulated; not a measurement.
{"formula": "Y2O3", "space_group": "Ia-3", "property": "electric field gradients and quadrupole couplings", "method": {"name": "r²SCAN", "program": "our DFT code", "known_error": "In our tests on 74 crystals, 83 quadrupole couplings of various elements lay typically 10% from the measured ones, and within 25% four times in five, though small ones can be far off."}, "notes": ["The gradients are for atoms at rest. Vzz is the tensor's principal value of largest size. A coupling is the size of eQVzz/h, for the isotope's tabulated quadrupole moment Q (Stone, IAEA, INDC(NDS)-0833, 2021). A site's number counts its element's sites in the structure's order.", "The remaining notes are on the crystal's structure and ground state.", "The gap in r²SCAN is typically 20 to 30% too narrow, by our tests."], "caution": "The crystal's structure or ground state is in some doubt; see the notes after the results.", "values": {"sites": {"Y1": {"Vzz_1e21_V_per_m2": 12.1, "asymmetry": 0.0}, "Y2": {"Vzz_1e21_V_per_m2": -6.38, "asymmetry": 0.45}, "O": {"Vzz_1e21_V_per_m2": 1.39, "asymmetry": 0.53, "Vzz_axis": "at 78° to its shortest bond (to Y)", "isotope": "17O", "quadrupole_coupling_size_MHz": 0.859, "highest_NQR_line_MHz": 0.245}}}, "structure": {"cell": {"a": 10.61}, "sites": [["Y", "8a", 0, 0, 0], ["Y", "24d", 0.2825, 0, 0.25], ["O", "48e", 0.0983, 0.1408, 0.6299]], "relaxed_in": "r²SCAN", "starting_structure": "a measured one from the Crystallography Open Database"}, "ground_state": {"method": "r²SCAN", "program": "our DFT code", "energy_above_hull_meV_per_atom": 0, "magnetic_order": "none"}, "notes_on_the_results": {"notes": ["By Löwdin's projections, O's p orbital along the axis of Vzz holds 1.67 electrons, and the two across it 1.69 each on average. These counts move charge from anions to cations, so they compare only between sites with like neighbours, and to about 0.03 electron. So small an imbalance says little about the gradient.", "The remaining notes are on the crystal's structure and ground state.", "Only estimates put some other structures of this formula higher, so one may still be lower. They rest partly on a stored DFT result in ABINIT's r²SCAN, shifted by a fit to the scale of our DFT code's r²SCAN, and partly on structures that a learned potential relaxed, and DFT didn't."]}, "run_times": {"this_property": ["Our DFT code, r²SCAN single point with electric field gradients (40 atoms, 4×4×4 k-mesh): 10 s on 16 vCPUs (Intel Xeon).", "Our DFT code, r²SCAN single point (40 atoms, 4×4×4 k-mesh): 9 s on 16 vCPUs (AMD EPYC).", "Together these used 5.1 vCPU-minutes."]}}